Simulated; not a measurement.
{"formula": "Ag8Ga6Sn", "space_group": "R-3", "property": "Mössbauer parameters", "of": {"nucleus": "119Sn"}, "method": {"name": "r²SCAN", "program": "dft", "known_error": "In our tests its isomer shifts missed 27 measured ones by 0.12 mm/s on average, and its splittings were typically a quarter off, and too large for tin(II)."}, "notes": ["The parameters are for atoms at rest. Velocities are for the γ ray of 23.87 keV. The splitting has the sign of eQVzz, for the excited level's tabulated quadrupole moment Q of −132 mb (Stone, IAEA, INDC(NDS)-0833, 2021).", "The isomer shift is against CaSnO₃ or SnO₂, from the density at the nucleus by a straight line that is fitted to the measured shifts of 27 sites. How well it ranks similar crystals hasn't been tested.", "Spin–orbit coupling is left out, which can move the gradients at and beside Sn. In our tests it moved some heavy elements' by next to nothing, and Bi's in Bi₂Se₃ by over half.", "The remaining notes are on the crystal's structure and ground state.", "r²SCAN puts grey tin, the reference for Sn, about 0.1 eV per atom too far below white tin, the metal (against the real difference in Mehl et al., arXiv:2010.07168). So a metal's formation energy can be about 0.1 eV too high for each Sn atom, as our fit to measured intermetallics also finds, with a wide scatter. That changes its energy above the hull only where elemental Sn is a competing phase."], "values": {"sites": {"Sn": {"isomer_shift_mm_per_s": 2.96, "quadrupole_splitting_mm_per_s": 0.98, "Vzz_1e21_V_per_m2": -11.9, "asymmetry": 0, "Vzz_axis": "along c (towards a neighbouring Ag)"}}}, "structure": {"cell": {"a": 8.182, "c": 14.534}, "sites": [["Ag", "6c", 0, 0, 0.2062], ["Ag", "18f", 0.0117, 0.3244, 0.1291], ["Ga", "18f", -0.0007, 0.1964, 0.6326], ["Sn", "3a", 0, 0, 0]], "relaxed_in": "r²SCAN", "starting_structure": "a calculated one from the Alexandria database"}, "ground_state": {"method": "r²SCAN", "program": "dft", "energy_above_hull_meV_per_atom": 104, "magnetic_order": "none"}, "notes_on_the_results": {"notes": ["By Löwdin's projections, Sn's valence shell holds 1.74 s and 2.47 p electrons, of which the p orbital along the axis of Vzz holds 1.01 electrons, and the two across it 0.73 each on average. These counts move charge from anions to cations, so they compare only between sites with like neighbours, and to about 0.03 electron. In our tests such counts followed large changes of a gradient, but not always those of about 10%. In a few test crystals an s electron was worth about +3.6 mm/s of shift, and a p electron −0.4."]}, "run_times": {"this_property": ["r²SCAN single point with electric field gradients, 2 runs (15 atoms): 20 s (400 k-points) and 48 s (704 k-points) on 16 vCPUs (Intel Xeon).", "r²SCAN single point (15 atoms, 400 k-points): 42 s on 16 vCPUs (Intel Xeon).", "Together these used 29 vCPU-minutes."]}}